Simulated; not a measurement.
{"formula": "AgBr", "space_group": "Fm-3m", "property": "relaxed structure and ground state", "method": {"name": "revPBE", "program": "dft", "in_general": "The crystal is relaxed with density functional theory in a plane-wave PAW code, using revPBE, a GGA functional, with spin. DFT starts from a learned potential's guess (PET-MAD or PET-OMat) where that lies near the starting structure, and from the starting structure too where the guess goes far. A few collinear magnetic orders are tried wherever a moment survives, and the relaxation keeps the starting symmetry unless such an order lowers it. All this is at 0 K, for perfectly ordered crystals, without zero-point energy, spin–orbit coupling, a Hubbard U or long-range dispersion forces."}, "values": {"volume_Å3_per_atom": 26.31, "density_g_per_cm3": 5.93, "formation_energy_eV_per_atom": -0.309, "band_gap_eV": 0.85, "least_direct_gap_eV": 2.42, "magnetic_order": "none"}, "structure": {"cell": {"a": 5.948}, "sites": [["Ag", "4a", 0, 0, 0], ["Br", "4b", 0.5, 0.5, 0.5]], "relaxed_in": "revPBE", "starting_structure": "a measured one from the Crystallography Open Database", "before_relaxation": {"space_group": "Fm-3m", "cell": {"a": 5.772}, "sites": [["Ag", "4a", 0, 0, 0], ["Br", "4b", 0.5, 0.5, 0.5]]}}, "measured": ["Measured at an unlisted temperature: a = 5.772 Å (Hull and Keen, Physical Review B, 1999; COD 9011682). The relaxed volume is 9.4% larger."], "notes_on_the_results": {"notes": ["Relaxed AgBr: space group Fm-3m, 2 atoms in the primitive cell, 26.31 Å³ per atom, 5.93 g/cm³", "Neighbours: Ag has 6 Br at 2.97 Å [AgBr₆ octahedron]. Br has 6 Ag at 2.97 Å.", "Formation energy: −0.309 eV per atom, from fcc Ag (space group Fm-3m) and solid Br₂ (space group Cmce).", "Magnetism: no moments. No lower state came from starting with parallel or opposed spins.", "Band gap (revPBE): 0.85 eV, indirect, from L to Γ. The least direct gap is 2.42 eV, at Γ."]}, "run_times": {"this_calculation": ["revPBE single point, 5 runs: from 1 s (2 atoms, 12×12×12 k-mesh) to 2 s (4 atoms, 108 k-points, spin-polarised, light settings) on 4 vCPUs, summing to 7 s.", "revPBE relaxation (2 atoms, 7×7×7 k-mesh, 3 steps): 4 s on 4 vCPUs (Intel Xeon).", "revPBE single point with band energies, 2 runs (2 atoms, 432 k-points): 1 s (bands at 12 k-points) and 2 s (bands at 97 k-points) on 4 vCPUs (Intel Xeon).", "Together these used 56 vCPU-seconds."]}}